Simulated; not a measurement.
{"formula": "Cs3Mo2O7Br", "space_group": "P6_3/mmc", "property": "spin–orbit splittings at the band edges", "method": {"name": "r²SCAN with spin–orbit coupling", "program": "dft", "known_error": "In our tests on 11 semiconductors with no atom heavier than tellurium, r²SCAN's split-off energies were typically 5% under the measured ones (in Carrier and Wei, arXiv:cond-mat/0403409), while its gaps are usually too narrow, and its spin splittings have had only one test against measurement (Sakano et al., arXiv:1205.3005)."}, "notes": ["The bands, and so the gap, were made self-consistent with spin–orbit coupling, with no atom moved.", "The crystal has an inversion, which with time reversal keeps every level twofold, so no band's spins are split.", "The remaining notes are on the crystal's structure and ground state.", "In a wide-gap oxide of Ti, V, Nb, Ta, Mo or W, the gap in r²SCAN is typically 0 to 15% below the measured edge of absorption, by our tests."], "structure": {"cell": {"a": 6.428, "c": 16.622}, "sites": [["Cs", "2c", "1/3", "2/3", 0.25], ["Cs", "4f", "1/3", "2/3", 0.5419], ["Mo", "4e", 0, 0, 0.1363], ["O", "2b", 0, 0, 0.25], ["O", "12k", 0.1462, 0.2924, 0.0997], ["Br", "2d", "1/3", "2/3", 0.75]], "relaxed_in": "r²SCAN", "starting_structure": "a measured one from the Crystallography Open Database"}, "values": {"r²SCAN_gap_without_the_coupling_eV": 3.37, "r²SCAN_gap_with_the_coupling_eV": 3.25, "valence_top_at": "Γ", "conduction_bottom_at": "Γ", "valence_spin_splitting_meV": 0, "valence_spin_splitting_coefficient_α_eV_Å": 0, "conduction_spin_splitting_meV": 0, "conduction_spin_splitting_coefficient_α_eV_Å": 0}, "ground_state": {"method": "r²SCAN", "program": "dft", "energy_above_hull_meV_per_atom": 0, "magnetic_order": "none"}, "notes_on_the_results": {"notes": ["Without the coupling, neither edge is a threefold level that lies clear of the other bands, so no split-off energy is given."]}, "run_times": {"this_property": ["r²SCAN+SOC single point with band energies (26 atoms, 32 k-points, with a search for the band edges over many further k-points): 22 s on 16 vCPUs (AMD EPYC)."]}}